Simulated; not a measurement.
{"formula": "Cr3GeC2", "space_group": "P6_3/mmc", "property": "relaxed structure and formation energy", "method": {"name": "r²SCAN", "program": "dft", "known_error": "On magnetic metals in our tests, it missed measured formation enthalpies by 0.08 eV per atom and volumes by 2% on average. Its competing phases and elements may have used any of our builds. Put on one zero, their energies agreed within 0.13 meV per atom in nine of ten, but about one magnetic run in fifty ended in another state."}, "notes": ["A learned potential took the relaxation's first steps, and DFT finished it. No distortion of lower symmetry was looked for, except any that an order of spins or orbitals brings, so the crystal may be unstable against one.", "The hull is built from a list of measured and predicted phases of these elements, in the same method. Most of those were relaxed by a learned potential and then loosely by DFT, which in a few left the potential's cell as it was.", "In our tests the cohesive energies of 22 transition metals missed by 0.4 eV per atom on average, and a compound carries its elements' errors in proportion.", "The states at the Fermi level are averaged over about 0.1 eV.", "A label such as Cr1 counts that element's sites, in the structure's order.", "Our list of phases has no other structure of this formula, so none was compared.", "r²SCAN puts the magnetic metals Cr, Fe and Co too low in energy beside many of their compounds, so one that has been made can seem unstable, most of all where that element is among its competing phases. In our tests, the formation energies of CoSb, Co₂P, Zr₂Co, HfCo₂, FeGe, FeSi and Cr₃Si lay about 0.1 to 0.2 eV per atom above measured ones, but those of Pt's alloys with Cr or Fe (CrPt₃, FePt, FePt₃ and Fe₃Pt) lay about as far below.", "r²SCAN can give a metal moments that are too large, or that the real one lacks, and can choose the wrong order."], "values": {"formation_energy_eV_per_atom": -0.019, "energy_above_hull_meV_per_atom": 15, "cohesive_energy_eV_per_atom": 4.95, "band_gap_eV": 0.0, "states_at_fermi_level_per_eV_per_atom": 0.65, "unenhanced_sommerfeld_coefficient_mJ_per_K2_per_mol_of_atoms": 1.52, "density_g_per_cm3": 6.41, "volume_Å3_per_atom": 10.92, "magnetic_order": "ferrimagnetic", "kind_of_order_is_decided_in_this_method": true, "net_moment_μB_per_formula_unit": 2.09, "dimensions_of_bonding": 3, "is_polar": false, "nearest_neighbours_Å": {"Cr–C": 1.98, "Cr–Ge": 2.66}, "neighbours": {"Cr1": "6 C at 2.11 Å and 12 Cr (6 at 2.78 and 6 at 3.01 Å) [CrC₆ octahedron]", "Cr2": "3 C at 1.98 Å, 3 Ge at 2.66 Å and 9 Cr (3 at 2.78 and 6 at 3.01 Å)", "Ge": "6 Cr at 2.66 Å and 6 Ge at 3.01 Å", "C": "6 Cr (3 at 1.98 and 3 at 2.11 Å) [CCr₆ octahedron, angles 85 to 98°]"}, "lowest_mixture_of_other_formulas": [{"formula": "Cr3GeC", "space_group": "Cmcm", "share_of_atoms": 0.833, "formation_energy_eV_per_atom": -0.04, "structure_is_from": "the Materials Project"}, {"formula": "C", "share_of_atoms": 0.167}], "energy_above_that_mixture_meV_per_atom": 15}, "structure": {"cell": {"a": 3.006, "c": 16.739}, "sites": [["Cr", "2a", 0, 0, 0], ["Cr", "4f", "1/3", "2/3", 0.1295], ["Ge", "2b", 0, 0, 0.25], ["C", "4f", "1/3", "2/3", 0.5721]], "relaxed_in": "r²SCAN", "before_relaxation": {"source": "a calculated one from the Open Quantum Materials Database", "space_group": "P6_3/mmc", "cell": {"a": 2.945, "c": 16.646}, "sites": [["Cr", "2a", 0, 0, 0], ["Cr", "4f", "1/3", "2/3", 0.1294], ["Ge", "2b", 0, 0, 0.25], ["C", "4f", "1/3", "2/3", 0.5716]]}}, "notes_on_the_results": {"notes": ["Through its 6 C, Cr1 shares edges with 12 Cr, and corners with 6 Cr (Cr–C–Cr 174°). Through its 3 C, Cr2 shares edges with 3 Cr, and corners with 9 Cr (Cr–C–Cr 98 to 174°). That count leaves out Ge.", "The formation energy is relative to antiferromagnetic bcc Cr, diamond Ge and graphite."]}, "run_times": {"relaxation_and_ground_state": ["The learned potential PET-OMat, first guess at the structure, which DFT may not use (12 atoms): 8 s on 4 vCPUs (AMD EPYC).", "r²SCAN single point, 10 runs (12 atoms): from 7 s (507 k-points, light settings) to 28 s (588 k-points, spin-polarised, light settings) on 4 vCPUs, summing to 2.8 min.", "r²SCAN single point, 19 runs (spin-polarised): from 5 s (12 atoms, 507 k-points, light settings) to 33 s (24 atoms, 294 k-points, light settings) on 16 vCPUs, summing to 4.1 min.", "r²SCAN relaxation, 7 runs (spin-polarised): from 12 s (12 atoms, 441 k-points, 6 steps) to 23 s (24 atoms, 168 k-points, 8 steps) on 16 vCPUs, summing to 2.0 min.", "r²SCAN single point with band energies (12 atoms, 768 k-points, bands at 162 k-points, spin-polarised): 12 s on 16 vCPUs (AMD EPYC).", "Together these used 1.9 vCPU-hours."]}}